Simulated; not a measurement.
{"formula": "FrCu2IBr2", "space_group": "P2_1/m", "property": "electric field gradients and quadrupole couplings", "method": {"name": "r²SCAN+rVV10", "program": "dft", "known_error": "In our tests on 74 crystals, 83 quadrupole couplings of various elements lay typically 10% from the measured ones, and within 25% four times in five, though small ones can be far off."}, "notes": ["The gradients are for atoms at rest. Vzz is the tensor's principal value of largest size. A coupling is the size of eQVzz/h, for the isotope's tabulated quadrupole moment Q (Stone, IAEA, INDC(NDS)-0833, 2021). A site's number counts its element's sites in the structure's order.", "Spin–orbit coupling is left out, which can move the gradients at and beside I. In our tests it moved some heavy elements' by next to nothing, and Bi's in Bi₂Se₃ by over half.", "We haven't compared a gradient at Fr with measurement, so the known error doesn't cover it.", "The remaining notes are on the crystal's structure and ground state.", "Nearly all the compounds of Fr from which the hull is built are copies of like elements' compounds, so a missing competing phase is likelier than usual.", "r²SCAN+rVV10 puts Cu's and Ag's filled d levels too high, so such a compound's gap is typically 1 to 2 eV too narrow, and can close."], "caution": "Some of these results are doubtful; see the notes after them.", "values": {"sites": {"Fr": {"Vzz_1e21_V_per_m2": -5.36, "asymmetry": 0.98}, "Cu": {"Vzz_1e21_V_per_m2": -2.09, "asymmetry": 0.69, "Vzz_axis": "at 34° to its shortest bond (to Br)", "isotope": "63Cu", "quadrupole_coupling_size_MHz": 11.1, "highest_NQR_line_MHz": 5.99}, "I": {"Vzz_1e21_V_per_m2": -21.5, "asymmetry": 0.67, "isotope": "127I", "quadrupole_coupling_size_MHz": 358, "highest_NQR_line_MHz": 100}, "Br1": {"Vzz_1e21_V_per_m2": -12.8, "asymmetry": 0.06, "isotope": "79Br", "quadrupole_coupling_size_MHz": 95.2, "highest_NQR_line_MHz": 47.7}, "Br2": {"Vzz_1e21_V_per_m2": 18.3, "asymmetry": 0.65, "isotope": "79Br", "quadrupole_coupling_size_MHz": 137, "highest_NQR_line_MHz": 73.1}}}, "structure": {"cell": {"a": 7.82, "b": 6.038, "c": 8.124, "beta": 108.02}, "sites": [["Fr", "2e", 0.1486, 0.25, 0.3282], ["Cu", "4f", 0.3819, 0.5304, 0.8543], ["I", "2e", 0.654, 0.25, 0.8808], ["Br", "2e", 0.1333, 0.25, 0.7945], ["Br", "2e", 0.655, 0.25, 0.4072]], "relaxed_in": "r²SCAN+rVV10", "starting_structure": "a guess, made by putting other elements into another crystal's structure, with its cell estimated from like compounds, by learned potentials and a fit to DFT's volumes"}, "ground_state": {"method": "r²SCAN+rVV10", "program": "dft", "energy_above_hull_meV_per_atom": 0, "magnetic_order": "none"}, "notes_on_the_results": {"notes": ["By Löwdin's projections, Cu's d orbitals hold 9.89 electrons, and dxy + dx²−y² − (dxz + dyz)/2 − dz² is −0.02, with z along the axis of Vzz. These counts move charge from anions to cations, so they compare only between sites with like neighbours, and to about 0.03 electron. A positive imbalance makes Vzz more positive, but uneven p orbitals, which aren't counted, often outweigh it.", "Where the asymmetry is near 1, Vzz's sign and axis say little."]}, "run_times": {"this_property": ["r²SCAN+rVV10 single point with electric field gradients (12 atoms, 96 k-points): 17 s on 16 vCPUs (Intel Xeon).", "r²SCAN+rVV10 single point (12 atoms, 96 k-points): 31 s on 16 vCPUs (Intel Xeon).", "Together these used 13 vCPU-minutes."]}}